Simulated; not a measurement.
{"material": "amorphous SiO₂/largely crystalline HfO₂ with an oxide layer of V, at 3.6×10¹⁴ cations/cm²", "family": "thinner and thicker dipole layers between amorphous silica and largely crystalline hafnia", "design": {"dopant": "V", "codopant": null, "share": 50, "cations": 4}, "added_cations_1e14_per_cm2": {"V": 3.63}, "method": "Learned potentials made this structure. NEP89 quenched the two films, and PET-MAD relaxed them, and then, with every mass set to 25 u, melted the middle of the stack at 5000 K, held it at 3200 K for 4.5 ps, cooled it to 1400 K in 9 ps and then to 100 K, and relaxed it. r²SCAN at 500 eV (PAW, Γ point, dipole correction) then relaxed it for up to 12 steps, towards 0.12 eV/Å. Atoms tagged 0 stayed where the potentials put them, and those tagged 2 moved as one body. The undoped stacks' and crystalline oxides' values were calculated beforehand in the DFT code, with the same PAW files. A threshold shift is the vacuum step of a blank, which is the same stack with a layer of HfO₂, less this stack's. The blank's layer has as many cations as this one. What HSE06 adds to the blank is taken from a blank with eight. No cell was tested for whether bonds still join the silica to the hafnia.", "check_against_measurements": "At this dose the method failed its check. With La, Al and Y, mean shifts from the blank were 0.165 V off, where predicting no shift gives 0.166, though the three came out in the measured order. From the stack with no layer, which wasn't the check's zero, they were 0.05 V off. The measured values were interpolated or scaled from other doses, and the other elements and quantities are unchecked at this one. No measured shift was compared for V.", "limits": "There is no silicon channel, gate metal or fixed charge, and the layer was put at the interface by hand. The potentials have no explicit long-range electrostatics. PET-MAD's energies favour large dipoles more than r²SCAN's do, so it probably exaggerates differences between layers. The slab's free faces can set its gap. The melt's height is fixed by an assumed volume for each oxide, which the added thickness mostly repeats.", "note": "This is one small glass. Its step scatters from glass to glass by 0.6 to 1.2 V, depending on the layer, so only the mean of many is a prediction. A state's shares are as the DFT code divides it among the atoms, and another division would give other shares.", "zero_of_the_shifts": "The blank only adds HfO₂ to HfO₂, which should shift nothing, yet its vacuum step lies 0.21 ± 0.05 V from that of the stack with no layer, for an unknown cause. So the zero of these shifts is unsure by about that much, and those from the blank were mostly more negative than the measured ones. This layer's mean shift is negative from the blank and positive from the stack with no layer, so the calculation doesn't show which way it moves a threshold.", "threshold_shift_of_all_cells_V": {"mean": -0.183, "standard_error": 0.064, "cells": 127, "mean_from_the_stack_with_no_layer": 0.032}, "r2SCAN": {"vacuum_step_hafnia_less_silica_eV": -1.726, "slab_gap_eV": 2.585, "highest_filled_state_shares": {"O": 0.95, "Si": 0.0, "Hf": 0.05, "V": 0.0}, "lowest_empty_state_shares": {"O": 0.22, "Si": 0.01, "Hf": 0.02, "V": 0.74}, "threshold_shift_V": 0.338, "largest_force_left_eV_per_angstrom": 0.055, "dopants": {"V": {"effective_coordination_number": 3.84, "oxygen_bond_angstrom": 1.734, "share_of_its_oxygens_on_Si": 0.24, "share_of_its_oxygens_on_Hf": 0.59}}, "Si_O_Si_bridges": 45, "oxygens_on_one_Si": 6, "O_O_bonds": 0}, "structure_from_the_learned_potentials": {"cell_angstrom": [10.5, 10.5, 28.0], "elements": "O O Si O Si O O O O O Si Si O O O O O O O Si O O Si O O O O O Si O O O O Si O Si O Si O O Si O O O Si O O O Si O Si Si Si Si Si O O O O O O O O O Si Si Si Si O Si O Si O O O Hf O O O O O O O Hf Hf O O O O O Hf Hf O O O O O O Hf Hf O O Hf O Hf O O Hf Hf O Hf Hf O O Hf O Hf O O Hf O O O O O O Hf O Hf O O Hf O O O Hf O Hf Hf O O Hf Hf O V O O O O O O V V O O O V O", "tags": "11101100100001111100010011001010101110101001101101000000001100000111111121221212111222211121221111211111122112211222122221212222112211121122211211111111111111", "positions_angstrom": [[1.365, 3.439, 11.586], [10.206, 4.723, 9.402], [2.42, 0.264, 9.309], [2.556, 7.418, 8.592], [0.823, 1.989, 11.08], [4.468, 3.232, 15.309], [2.048, 0.667, 7.764], [3.734, 3.728, 5.831], [1.434, 9.562, 9.747], [0.396, 8.59, 7.547], [4.088, 7.032, 8.241], [5.14, 9.681, 6.712], [4.251, 5.845, 7.154], [0.7, 1.011, 12.377], [3.995, 6.3, 19.188], [7.626, 4.095, 12.337], [0.058, 7.384, 9.676], [0.776, 5.867, 11.547], [7.866, 5.01, 7.442], [4.957, 4.532, 6.515], [5.914, 10.472, 7.914], [8.234, 0.021, 9.206], [1.022, 4.642, 8.405], [4.654, 8.32, 7.451], [7.579, 1.816, 11.045], [6.215, 9.106, 10.112], [7.579, 8.41, 7.743], [7.849, 2.363, 8.181], [7.568, 2.487, 12.556], [9.134, 9.117, 5.67], [7.245, 2.545, 15.668], [1.551, 3.405, 7.493], [7.056, 4.345, 9.8], [1.189, 8.236, 8.895], [4.726, 8.529, 14.266], [10.109, 6.037, 10.42], [4.176, 7.994, 11.382], [7.139, 3.821, 8.261], [3.435, 5.424, 11.624], [9.204, 5.132, 5.299], [1.988, 4.87, 11.121], [6.347, 9.361, 5.637], [3.873, 10.435, 6.039], [2.211, 4.872, 9.486], [4.79, 9.42, 10.858], [7.524, 7.031, 5.556], [6.036, 6.015, 11.691], [2.086, 1.554, 10.173], [2.306, 0.413, 6.181], [3.89, 10.213, 9.746], [7.704, 5.474, 5.893], [7.001, 9.549, 8.737], [0.225, 5.644, 5.686], [2.143, 3.384, 5.951], [7.676, 8.526, 6.117], [5.615, 3.677, 7.732], [6.231, 4.824, 5.487], [2.024, 1.841, 5.448], [4.858, 6.452, 9.504], [9.971, 1.916, 10.127], [0.423, 7.21, 5.23], [0.58, 5.734, 7.28], [1.295, 9.807, 5.515], [1.266, 4.502, 5.122], [0.193, 8.676, 5.955], [4.596, 6.447, 11.104], [7.317, 5.159, 11.171], [8.421, 1.577, 9.641], [8.604, 6.137, 10.979], [4.19, 9.996, 13.741], [2.554, 10.117, 13.748], [1.462, 0.838, 13.81], [9.23, 6.926, 21.043], [0.421, 0.789, 15.072], [7.48, 9.679, 22.817], [5.733, 8.39, 22.437], [3.977, 0.956, 19.234], [2.235, 4.406, 20.854], [6.009, 6.563, 17.446], [3.984, 1.996, 22.876], [3.97, 3.482, 18.96], [7.506, 8.706, 18.78], [2.115, 6.378, 17.278], [9.236, 3.148, 22.442], [0.482, 0.562, 21.343], [5.738, 4.398, 20.857], [0.486, 1.996, 22.87], [6.192, 2.107, 13.393], [0.321, 8.805, 18.608], [7.479, 1.062, 19.292], [9.231, 8.391, 22.436], [9.175, 7.74, 19.064], [3.978, 9.681, 22.811], [7.482, 7.239, 22.864], [2.248, 9.213, 17.081], [5.308, 8.897, 16.838], [7.631, 3.478, 18.886], [7.643, 6.161, 19.318], [7.482, 5.807, 21.337], [9.398, 2.473, 15.423], [7.195, 7.492, 15.22], [4.712, 0.484, 14.927], [5.74, 7.866, 18.944], [0.479, 0.918, 19.185], [2.14, 7.778, 18.66], [3.979, 7.241, 22.863], [3.982, 4.436, 22.809], [2.276, 2.44, 18.828], [0.552, 10.405, 17.216], [0.478, 9.682, 22.808], [3.98, 5.81, 21.337], [7.506, 5.058, 17.653], [2.465, 3.944, 17.038], [7.486, 1.994, 22.878], [3.983, 0.562, 21.349], [0.484, 4.437, 22.805], [4.092, 5.195, 17.524], [5.736, 9.649, 20.859], [2.233, 6.929, 21.039], [5.736, 3.145, 22.444], [2.235, 1.677, 21.055], [9.568, 9.182, 16.278], [5.732, 6.923, 21.047], [0.39, 6.219, 19.178], [2.23, 9.652, 20.853], [9.234, 4.402, 20.854], [2.235, 3.148, 22.439], [5.735, 1.674, 21.062], [3.939, 10.4, 17.468], [8.821, 2.163, 13.534], [9.233, 1.677, 21.058], [7.484, 0.56, 21.35], [2.579, 4.853, 14.298], [2.273, 1.22, 17.235], [5.39, 1.378, 17.128], [2.231, 8.393, 22.433], [3.952, 8.825, 18.89], [5.775, 2.422, 18.786], [0.481, 5.812, 21.332], [7.487, 4.435, 22.812], [9.226, 9.652, 20.857], [9.159, 2.162, 18.925], [0.541, 4.97, 17.367], [0.483, 7.241, 22.859], [2.418, 3.532, 15.116], [9.141, 6.66, 17.234], [2.36, 2.194, 13.994], [0.468, 3.462, 18.666], [9.894, 7.054, 14.658], [4.81, 10.269, 12.256], [9.118, 4.166, 16.761], [8.932, 7.699, 15.74], [5.453, 7.657, 15.62], [9.463, 1.355, 17.118], [4.422, 6.33, 15.681], [5.776, 4.073, 17.433], [5.68, 2.08, 15.136], [0.606, 3.641, 15.495]]}, "structure_after_r2SCAN": {"cell_angstrom": [10.5, 10.5, 28.0], "elements": "O O Si O Si O O O O O Si Si O O O O O O O Si O O Si O O O O O Si O O O O Si O Si O Si O O Si O O O Si O O O Si O Si Si Si Si Si O O O O O O O O O Si Si Si Si O Si O Si O O O Hf O O O O O O O Hf Hf O O O O O Hf Hf O O O O O O Hf Hf O O Hf O Hf O O Hf Hf O Hf Hf O O Hf O Hf O O Hf O O O O O O Hf O Hf O O Hf O O O Hf O Hf Hf O O Hf Hf O V O O O O O O V V O O O V O", "tags": "11101100100001111100010011001010101110101001101101000000001100000111111121221212111222211121221111211111122112211222122221212222112211121122211211111111111111", "positions_angstrom": [[1.381, 3.442, 11.513], [10.223, 4.716, 9.418], [2.446, 0.25, 9.284], [2.556, 7.418, 8.592], [0.881, 2.0, 10.95], [4.702, 3.219, 15.028], [2.048, 0.667, 7.764], [3.734, 3.728, 5.831], [1.442, 9.57, 9.744], [0.396, 8.59, 7.547], [4.088, 7.032, 8.241], [5.14, 9.681, 6.712], [4.251, 5.845, 7.154], [0.799, 0.954, 12.191], [4.316, 6.379, 18.757], [7.524, 4.038, 12.334], [0.065, 7.377, 9.687], [0.832, 5.866, 11.542], [7.866, 5.01, 7.442], [4.957, 4.532, 6.515], [5.914, 10.472, 7.914], [8.27, -0.002, 9.152], [1.022, 4.642, 8.405], [4.654, 8.32, 7.451], [7.634, 1.813, 10.922], [6.247, 9.081, 10.101], [7.579, 8.41, 7.743], [7.849, 2.363, 8.181], [7.658, 2.424, 12.431], [9.134, 9.117, 5.67], [7.493, 2.697, 15.369], [1.551, 3.405, 7.493], [7.065, 4.365, 9.792], [1.189, 8.236, 8.895], [4.922, 8.537, 14.034], [10.14, 6.027, 10.441], [4.189, 8.007, 11.357], [7.139, 3.821, 8.261], [3.493, 5.415, 11.549], [9.204, 5.132, 5.299], [2.033, 4.875, 11.083], [6.347, 9.361, 5.637], [3.873, 10.435, 6.039], [2.23, 4.892, 9.45], [4.812, 9.414, 10.8], [7.524, 7.031, 5.556], [6.076, 6.058, 11.684], [2.184, 1.59, 10.096], [2.306, 0.413, 6.181], [3.907, 10.167, 9.68], [7.704, 5.474, 5.893], [7.001, 9.549, 8.737], [0.225, 5.644, 5.686], [2.143, 3.384, 5.951], [7.676, 8.526, 6.117], [5.615, 3.677, 7.732], [6.231, 4.824, 5.487], [2.024, 1.841, 5.448], [4.902, 6.48, 9.486], [10.039, 1.9, 9.996], [0.423, 7.21, 5.23], [0.58, 5.734, 7.28], [1.295, 9.807, 5.515], [1.266, 4.502, 5.122], [0.193, 8.676, 5.955], [4.637, 6.466, 11.081], [7.323, 5.144, 11.179], [8.479, 1.554, 9.549], [8.653, 6.074, 11.054], [4.301, 9.993, 13.608], [2.666, 10.032, 13.546], [1.659, 0.813, 13.553], [9.537, 7.014, 20.614], [0.639, 0.833, 14.82], [7.787, 9.767, 22.388], [6.04, 8.478, 22.008], [4.274, 1.043, 18.809], [2.542, 4.494, 20.424], [6.328, 6.633, 17.011], [4.291, 2.084, 22.446], [4.267, 3.562, 18.572], [7.806, 8.786, 18.376], [2.429, 6.437, 16.866], [9.544, 3.236, 22.012], [0.789, 0.65, 20.913], [6.045, 4.486, 20.427], [0.793, 2.084, 22.441], [6.388, 1.818, 13.277], [0.628, 8.861, 18.228], [7.776, 1.176, 18.896], [9.538, 8.479, 22.006], [9.46, 7.809, 18.615], [4.285, 9.768, 22.382], [7.789, 7.327, 22.434], [2.529, 9.278, 16.686], [5.609, 8.896, 16.507], [7.933, 3.588, 18.506], [7.952, 6.234, 18.884], [7.789, 5.895, 20.908], [9.659, 2.522, 15.105], [7.48, 7.518, 14.794], [4.745, 0.458, 14.845], [6.021, 7.962, 18.497], [0.788, 0.999, 18.782], [2.452, 7.85, 18.241], [4.286, 7.329, 22.434], [4.289, 4.524, 22.38], [2.586, 2.496, 18.423], [0.833, 10.48, 16.856], [0.785, 9.77, 22.378], [4.288, 5.898, 20.908], [7.799, 5.127, 17.228], [2.731, 3.984, 16.682], [7.793, 2.082, 22.449], [4.29, 0.65, 20.92], [0.791, 4.525, 22.375], [4.37, 5.228, 17.117], [6.043, 9.737, 20.429], [2.54, 7.017, 20.61], [6.044, 3.233, 22.014], [2.542, 1.765, 20.626], [9.83, 9.24, 15.929], [6.039, 7.011, 20.618], [0.692, 6.273, 18.752], [2.537, 9.74, 20.424], [9.542, 4.49, 20.424], [2.542, 3.236, 22.01], [6.042, 1.761, 20.632], [4.227, 10.452, 17.026], [9.025, 2.166, 13.258], [9.54, 1.765, 20.628], [7.791, 0.648, 20.921], [2.856, 4.827, 13.986], [2.562, 1.293, 16.823], [5.782, 1.401, 16.798], [2.538, 8.481, 22.003], [4.226, 8.914, 18.511], [6.097, 2.528, 18.448], [0.788, 5.9, 20.902], [7.794, 4.523, 22.382], [9.533, 9.74, 20.427], [9.466, 2.289, 18.545], [0.839, 5.041, 16.994], [0.79, 7.329, 22.43], [2.68, 3.499, 14.789], [9.447, 6.722, 16.782], [2.617, 2.137, 13.674], [0.766, 3.533, 18.291], [10.205, 7.2, 14.209], [4.894, 10.332, 12.136], [9.433, 4.216, 16.403], [9.226, 7.782, 15.303], [5.771, 7.619, 15.271], [9.699, 1.406, 16.784], [4.795, 6.243, 15.263], [6.072, 4.14, 17.073], [5.936, 2.083, 14.997], [0.886, 3.638, 15.12]]}, "run_times": ["melt and quench of 2 cells with the learned potential PET-MAD, 64 runs (158 atoms): 4,164 to 5,514 s each on 4 vCPUs (AMD EPYC).", "r²SCAN relaxation, 128 runs (158 atoms): 107 to 878 s each on 16 vCPUs (AMD EPYC, Intel Xeon).", "HSE06 single point, 4 runs (158 atoms): 490 to 1,251 s each on 16 vCPUs (AMD EPYC, Intel Xeon)."]}